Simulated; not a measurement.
{"property": "capture of carriers at a defect's level", "host": "β-Ga₂O₃", "formula": "Ga2O3", "space_group": "C2/m", "defect": "Fe on a site of Ga next to Si on a site of Ga", "symbol": "Fe_Ga–Si_Ga", "level": "(+1/0)", "lies_on": "site 1 of Ga's 2 kinds (4 O at a mean 1.84 Å in the crystal) and site 2 of Ga's 2 kinds (6 O at a mean 2.00 Å in the crystal)", "series": ["Capture at the levels of Fe_Ga–Si_Ga in β-Ga₂O₃", "Capture at the (+1/0) level of Fe_Ga in β-Ga₂O₃, alone and with a neighbouring defect", "Capture at the (+1/0) level of Si_Ga in β-Ga₂O₃, alone and with a neighbouring defect"], "method": "Every value is calculated by DFT, and not measured, in our plane-wave PAW DFT code. Each is under its method's name: the screened hybrid HSE06; DD-r²SCAN, which is r²SCAN with a share of 1/ε∞ = 0.265 of unscreened exact exchange; the middle-range hybrid HISS; or plain r²SCAN, whose gap is too narrow. The cell has 170 sites, on r²SCAN's lattice, with one mean-value k-point and smooth cutoffs centred on 510 eV (HSE06 and HISS) and 540 eV (DD-r²SCAN and r²SCAN). Each charge's start came from a search of many sites, shapes and spins in r²SCAN and HSE06, on an earlier build. HSE06 relaxed those starts. To find two states that a downhill path joins, one charge's structure is then given the other charge and relaxed. Each method relaxed both states at those spins, and followed each along the line through the minima, with closed shells kept unpolarised. Lower electronic states were searched for at both minima's structures, and not at the other points. The points take a looser SCF tolerance than the default, which moved a test's energy by under 0.2 meV. Where the carrier leaves its orbital on the defect, the difference of the two curves is extended as a straight line. Levels have Kumagai and Oba's correction (Phys. Rev. B 89, 195205), and count from that method's own band edges. The ions beyond the cell are added, as a second vibration that a point charge displaces, to the relaxation energies, Huang–Rhys factors, light, barriers and cross-sections. Cross-sections follow Alkauskas, Yan and Van de Walle (Phys. Rev. B 90, 075202), on each method's anharmonic curves. All take HSE06's electron–phonon coupling with the bands within 26 meV of the edge, uncorrected for the cell's charge, and a point charge's Sommerfeld factor at HSE06's harmonic mean mass. That analysis is by our own code. There is no spin–orbit coupling, dispersion term, vibrational entropy or narrowing of the gap by vibrations.", "lab_check": {"result": "This kind missed most of the marks that were set before it was compared with measurements. Only its levels passed. The figures are HSE06's, mostly for Si, Ge and GaN, and no gate oxide or silicon nitride was checked.", "levels": "Passed in HSE06 and DD-r²SCAN, and missed in the other two. 55 of 57 were found, and missed by 0.13 eV on average (10% of the gap), and by up to 0.67. DD-r²SCAN's missed by 0.13, HISS's by 0.18 and r²SCAN's by 0.28. Differences within a host missed by 0.14 eV, which is 90% of their mean size, though those over 0.2 eV had the right sign in 93% of pairs. The only three in oxides (Ga₂O₃ and ZnO) were all about 0.4 eV too shallow (34 to 71% of their depth). HSE06's gaps of GaN and AlN are 8% too narrow, and the other hybrids' 5 to 16% too wide. Oxides' gaps may be further off.", "relaxation_energies": "Missed. 20 were too large by 0.17 eV on average (53% of the measured mean), as an offset and not a factor, and the other hybrids' were larger still. In GaN about 0.07 eV of that comes from how the measured ones are defined. Changes within a host were good to 28%, and those over 0.1 eV had the right sign in 96% of pairs. Ten phonon energies were 37% too low, largely as they leave out the ions beyond the cell.", "light": "Missed. All 16 energies were too low, by 0.45 eV on average (17%; DD-r²SCAN's missed by 12% and HISS's by 11%) and by up to 1.3 in ZnO, though changes over 0.2 eV within a host all had the right sign. Ten widths in GaN were within 11% on average, but their order was unreliable.", "cross_sections": "Missed badly. 30 of 44 got a value. The 16 that release under three times their relaxation energy were off by a median factor of 10, and by up to 10⁵. The other 14 were off by a median factor of about 6,000, and by up to 10¹⁰ or more, nearly all too low, as were all 7 at attractive centres.", "barriers": "Missed. The cross-sections' own had a value for only 11, which missed by 0.02 eV on average, or as much as their size. Of the 16 classical barriers on the curves, 8 were under 0.1 eV, and the rest were 0.12 to 2.3 eV. So a high barrier or a small cross-section here doesn't show that the real capture is slow."}, "known_error": "A random sample, of 69 levels of 25 defects, was repeated in HSE06 in a cell about twice as large, at one k-point. In gaps over 2 eV the levels moved by 0.3% of the gap on average, the relaxation energies by 1.5% of their mean and the barriers by 5% of theirs. In narrower gaps those were 1.3%, 7% and 27%, the last mostly in a few cases. Cross-sections typically moved under twofold, but at worst by over 10⁵ (in Ge). By the later, fuller set of those repeats, about one in nine distances between the minima, and one in seven Huang–Rhys factors, moved by 10% or more. Searching 26 crossings in all coordinates changed their barriers by about 20% of their mean, and lowered 5 by over 0.1 eV. In a small cell, VASP's HSE06 repeated 172 sums of the two relaxation energies to 0.3% of their mean in the wider gaps, and to 0.5% in the narrower. In one more it ended in another electronic state, and was 55% higher. A barrier that rests on an extended curve is rough. Searching 61 defects again, with three times the random moves, found a lower state at 7 of their 183 stable charges (4%).", "definitions": "Q is the mass-weighted distance along the straight line from the higher charge's minimum (x = 0) to the lower's (x = 1). A charge's relaxation energy is its energy at the other's structure above its own minimum. Its phonon energy is from the cell's curvature along Q about that minimum, and its Huang–Rhys factor counts the phonons in its relaxation. A barrier on the curves is the least classical energy at which the two states meet, with the carrier at its band's edge. Tunnelling or a crossing off the line can make a real activation energy far lower, and a repulsive centre's field adds to it. Marcus's is (released − λ)²/4λ, for the mean relaxation energy λ, where the two are within twofold. A capture is inverted if it releases more than the final charge's relaxation energy. Light's energies are vertical ones, between the level and that band's edge. They're given where they lie in the gap and both charges keep the carrier on the defect, and don't show that it glows. A width is at half height, for a Gaussian. It takes one vibration along the line for all those in the cell, and so is narrower than they would give wherever soft and stiff ones both take part. A cross-section is for direct capture by many phonons alone, into one final structure, and is the coefficient over √(3kT/m), with the density-of-states mass. It leaves out capture through excited or hydrogen-like states, other vibrations, Auger capture and light, so a real one can be far larger. The carrier is taken to be in its band, though many oxides trap holes by themselves. A host's atom between the sites, with an empty site beside it, has sometimes just swung aside by about 1 Å, with its bonds whole. A small v is a vacancy.", "notes_with_values_in_HSE06_unless_they_name_another_method": ["In this host HSE06 traps a hole with no defect, about 0.24 eV from its band's edge. So a defect binds one only by as much as its level is deeper than that.", "Some of these results are doubtful; see the notes after them."], "band_gap_eV": {"HSE06": 4.21, "DD-r²SCAN": 5.54, "HISS": 5.39, "r²SCAN": 3.02}, "level_above_valence_band_eV": {"HSE06": 3.32, "DD-r²SCAN": 4.12, "HISS": 3.63, "r²SCAN": 2.77}, "distance_between_the_minima_u½Å": {"HSE06": 1.48, "DD-r²SCAN": 1.51, "HISS": 1.52, "r²SCAN": 1.38}, "longest_move_of_an_atom_Å": {"HSE06": 0.14, "DD-r²SCAN": 0.14, "HISS": 0.14, "r²SCAN": 0.13}, "part_of_each_relaxation_energy_from_ions_beyond_the_cell_eV": 0.3, "states": [{"charge": 1, "net_spin_μB": 5, "structure_in_HSE06": "One Fe lies on a 6-fold site of Ga, with 6 O at 1.93 to 2.11 Å. One Si lies on a 4-fold site of Ga, with 4 O at 1.64 to 1.65 Å. Those two atoms are 3.36 Å apart.", "relaxation_energy_eV": {"HSE06": 0.98, "DD-r²SCAN": 1.06, "HISS": 1.08, "r²SCAN": 0.82}, "phonon_energy_meV": {"HSE06": 53, "DD-r²SCAN": 55, "HISS": 56, "r²SCAN": 49}, "Huang_Rhys_factor": {"HSE06": 17.0, "DD-r²SCAN": 18.0, "HISS": 18.0, "r²SCAN": 14.0}}, {"charge": 0, "net_spin_μB": 4, "structure_in_HSE06": "One Fe lies on a 6-fold site of Ga, with 6 O at 2.05 to 2.20 Å. One Si lies on a 4-fold site of Ga, with 4 O at 1.63 to 1.66 Å. Those two atoms are 3.36 Å apart.", "relaxation_is_a_rough_one_from_an_extended_curve_in": "r²SCAN", "relaxation_energy_eV": {"HSE06": 0.95, "DD-r²SCAN": 1.02, "HISS": 1.05, "r²SCAN": 0.67}, "phonon_energy_meV": {"HSE06": 49, "DD-r²SCAN": 50, "HISS": 51, "r²SCAN": 40}, "Huang_Rhys_factor": {"HSE06": 17.0, "DD-r²SCAN": 18.0, "HISS": 18.0, "r²SCAN": 13.0}}], "electron_capture": {"reaction": "Fe_Ga–Si_Ga(+1) + e⁻ → Fe_Ga–Si_Ga(0)", "centre": "attractive", "energy_released_eV": {"HSE06": 0.88, "DD-r²SCAN": 1.42, "HISS": 1.76, "r²SCAN": 0.25}, "barrier_rests_on_an_extended_curve_in": "r²SCAN", "barrier_on_the_curves_eV": {"HSE06": 0.0, "DD-r²SCAN": 0.04, "r²SCAN": 0.07}, "Marcus's_barrier_eV": {"HSE06": 0.0, "DD-r²SCAN": 0.04, "HISS": 0.11, "r²SCAN": 0.08}, "emitted_light_eV": {"DD-r²SCAN": 0.4, "HISS": 0.71}, "absorbed_light_that_frees_the_carrier_eV": {"HSE06": 1.87, "DD-r²SCAN": 2.47, "HISS": 2.84, "r²SCAN": 1.07}, "doubts_on_the_cross_section": "An attractive centre often captures much faster through its hydrogen-like states.", "direct_multiphonon_cross_section_at_300_K_cm²": {"HSE06": 1.1e-15, "DD-r²SCAN": 5.1e-16, "HISS": 8.6e-17, "r²SCAN": 1e-16}, "its_range_among_the_hybrids_in_decades": 1.1, "in_HSE06": {"coupling_eV_per_u½Å": 0.0077, "coupling_taken_at": "Fe_Ga–Si_Ga(0)", "Sommerfeld_factor_at_300_K": 7.7, "coefficient_at_300_K_cm³_per_s": 2.5e-08, "cross_section_cm²": {"150 K": 2.4e-15, "450 K": 6.6e-16}, "its_activation_energy_near_300_K_eV": -0.03}}, "hole_capture": {"reaction": "Fe_Ga–Si_Ga(0) + h⁺ → Fe_Ga–Si_Ga(+1)", "centre": "neutral", "energy_released_eV": {"HSE06": 3.32, "DD-r²SCAN": 4.12, "HISS": 3.63, "r²SCAN": 2.77}, "Marcus's_barrier_eV": {"HSE06": 1.44, "DD-r²SCAN": 2.3, "HISS": 1.54, "r²SCAN": 1.37}, "emitted_light_eV": {"HSE06": 2.34, "DD-r²SCAN": 3.07, "HISS": 2.55, "r²SCAN": 1.95}, "its_width_at_0_K_eV": {"HSE06": 0.57, "DD-r²SCAN": 0.59, "HISS": 0.6, "r²SCAN": 0.54}, "absorbed_light_that_frees_the_carrier_eV": {"DD-r²SCAN": 5.14, "HISS": 4.68}, "doubts_on_the_cross_section": "In HSE06 the capture releases over three times its relaxation energy, where one vibration gives far too little, and other routes usually take over.", "direct_multiphonon_cross_section_at_300_K_cm²": {"HSE06": "under 1e-24", "DD-r²SCAN": "under 1e-24", "HISS": "under 1e-24", "r²SCAN": 5.1e-24}, "in_HSE06": {"coupling_eV_per_u½Å": 0.012, "coupling_taken_at": "Fe_Ga–Si_Ga(+1)", "Sommerfeld_factor_at_300_K": 1.0}}, "agreement_between_methods": {"the_level_lies": {"in the gap's upper half": "HSE06, DD-r²SCAN, HISS and r²SCAN"}, "the_lower_barrier_on_the_curves_is": {"the electron's": "HSE06, DD-r²SCAN, HISS and r²SCAN"}, "the_electron's_capture_is": {"not inverted": "HSE06 and r²SCAN", "inverted": "DD-r²SCAN and HISS"}, "the_hole's_capture_is": {"inverted": "HSE06, DD-r²SCAN, HISS and r²SCAN"}, "range_of_λ_among_the_hybrids_as_percent_of_its_mean": 10}, "atoms_in_HSE06": {"orbital_that_takes_the_carrier": "By Löwdin's projections at x = 0.5 and one k-point, which can make like atoms differ, it has 93% on Fe1 (mostly d), and 0% on the half of the atoms that is furthest from the defect.", "bonds_and_near_distances_that_change_most_Å_from_+1_to_0": ["O5–Fe1 1.932 → 2.053", "O6–Fe1 1.943 → 2.060", "O9–Fe1 2.110 → 2.203", "O8–Fe1 2.099 → 2.183", "O7–Fe1 2.021 → 2.104", "Ga1–O5 1.956 → 1.894"], "columns": "atom | place at x = 0, in Å from the defect's middle | move to x = 1, in Å | moments at x = 0 and 1, in μB | Bader charges likewise", "nearest_atoms": ["Fe1 | -1.47 -0.76 -0.31 | 0.03 0.00 -0.01 | 4.24 3.64 | 1.98 1.48", "Si1 | 1.47 0.76 0.31 | 0.02 0.01 0.01 | 0.01 0.01 | 3.29 3.29", "O1 | 1.88 0.76 1.90 | 0.03 0.01 0.01 | 0.00 0.00 | -1.54 -1.54", "O2 | 0.59 -0.61 0.05 | 0.05 0.01 0.02 | 0.07 0.05 | -1.52 -1.53", "O3 | 0.57 2.11 0.05 | 0.03 0.01 0.01 | 0.00 0.00 | -1.52 -1.52", "O4 | 2.69 0.76 -0.81 | 0.02 0.02 0.00 | 0.00 0.00 | -1.54 -1.54", "O5 | -1.73 -2.28 0.84 | -0.09 -0.10 0.03 | 0.15 0.05 | -1.31 -1.35", "O6 | -1.79 0.77 0.85 | -0.06 0.10 0.03 | 0.14 0.05 | -1.31 -1.34", "O7 | -3.36 -0.77 -1.02 | -0.04 -0.01 -0.06 | 0.11 0.06 | -1.33 -1.35", "O8 | -1.28 0.78 -1.74 | -0.01 0.10 -0.03 | 0.08 0.04 | -1.34 -1.35", "O9 | -1.27 -2.29 -1.75 | -0.02 -0.11 -0.03 | 0.08 0.04 | -1.34 -1.35", "Ga1 | -1.43 -3.81 -0.35 | -0.01 0.01 0.01 | 0.01 0.00 | 2.05 2.05"]}, "curves_in_HSE06": {"columns": "x | Q in u½Å | the cell's energy in eV above its own minimum, of Fe_Ga–Si_Ga(+1) | of Fe_Ga–Si_Ga(0). Brackets mark a point that the curve leaves out, as one charge's electrons are changing their state there or before it, and a dash one that wasn't obtained.", "points": ["-1.78 | -2.63 | 2.611 | –", "-1.33 | -1.96 | 1.411 | –", "-0.88 | -1.31 | 0.611 | –", "-0.44 | -0.65 | 0.148 | (1.332)", "0.00 | 0.00 | 0.000 | 0.649", "0.25 | 0.37 | 0.045 | 0.362", "0.50 | 0.74 | 0.178 | 0.159", "0.75 | 1.11 | 0.393 | 0.039", "1.00 | 1.48 | 0.686 | 0.000", "1.47 | 2.18 | 1.436 | 0.134", "2.00 | 2.96 | 2.552 | 0.589", "2.55 | 3.78 | 4.000 | 1.387", "3.16 | 4.67 | 5.831 | 2.585"]}, "host_crystal": {"primitive_cell_Å": ["0.0000 3.0398 0.0000", "-1.3888 0.0000 5.6410", "6.1283 -1.5199 0.0022"], "supercell_matrix": [[-2, -2, -1], [-4, 1, 0], [1, -1, -2]], "nearest_image_Å": 12.6, "means_over_directions_in_r²SCAN": {"optical_permittivity": 3.78, "static_permittivity": 11.0, "mean_longitudinal_optical_phonon_meV": 80}, "masses_of_one_band_and_valley_in_HSE06": {"electron": {"density_of_states": 0.27, "harmonic_mean": 0.27}, "hole": {"density_of_states": 3.7, "harmonic_mean": 3.6}}}, "notes_on_the_results": {"notes_with_values_in_HSE06_unless_they_name_another_method": ["When the lowest Fe_Ga–Si_Ga(+1) was given an electron, it relaxed to a state 0.12 eV above the lowest Fe_Ga–Si_Ga(0)."]}, "run_times": ["HSE06 relaxation and search for lower electronic states in our DFT code, 4 runs (170 atoms): 38 to 76 s each on one H100.", "HSE06 in our DFT code: both charges' relaxations, the points of both curves, and the searches for lower electronic states (170 atoms): 388 s on one H100.", "HSE06 relaxation of the perfect supercell, and band edges in the primitive cell, in our DFT code (170 atoms): 19 s on one H200.", "HSE06 electron–phonon couplings with the band edges in our DFT code (170 atoms): 254 s on one H100.", "DD-r²SCAN in our DFT code: both charges' relaxations, the points of both curves, and the searches for lower electronic states (170 atoms): 515 s on one H100.", "DD-r²SCAN relaxation of the perfect supercell, and band edges in the primitive cell, in our DFT code (170 atoms): 17 s on one H200.", "HISS in our DFT code: both charges' relaxations, the points of both curves, and the searches for lower electronic states (170 atoms): 501 s on one H100.", "HISS relaxation of the perfect supercell, and band edges in the primitive cell, in our DFT code (170 atoms): 51 s on one H200.", "r²SCAN in our DFT code: both charges' relaxations, the points of both curves, and the searches for lower electronic states (170 atoms): 2,179 s on 32 vCPUs (AMD EPYC 9755).", "r²SCAN relaxation of the perfect supercell, and band edges in the primitive cell, in our DFT code (170 atoms): 20 s on 32 vCPUs (AMD EPYC)."]}